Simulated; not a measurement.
{"formula": "La2Fe2Al", "space_group": "Cmmm", "property": "Bader charges", "method": {"name": "r²SCAN, with Bader's analysis of the density", "program": "our DFT code", "known_error": "In our tests on over 100 crystals, our DFT code's and VASP's mean charges of an element differed by 0.01 e in the median, and by about 0.3 e at most, in perchlorates, where our DFT code's match a calculation with all the electrons."}, "notes": ["A Bader charge is not an oxidation state: in a salt it's usually smaller, and in an alloy it also counts how the atoms share the space.", "Our own script averages the atoms' charges, and gives any maximum of the density on a bond between two like atoms of a non-metal or metalloid to those atoms.", "Electrons between the atoms, as in an electride, count as an atom's unless the density has a maximum there.", "The remaining notes are on the crystal's structure and ground state.", "r²SCAN puts the magnetic metals Cr, Fe and Co too low in energy beside many of their compounds, so one that has been made can seem unstable, most of all where that element is among its competing phases.", "r²SCAN can give a metal moments that are too large, or that the real one lacks, and can choose the wrong order."], "caution": "The crystal's structure or ground state is in some doubt; see the notes after the results.", "structure": {"cell": {"a": 3.766, "b": 13.825, "c": 4.436}, "sites": [["La", "4i", 0, 0.131, 0], ["Fe", "4j", 0, 0.3031, 0.5], ["Al", "2c", 0.5, 0, 0.5]], "relaxed_in": "r²SCAN", "starting_structure": "a guess, made by putting other elements into a known structure and scaling its cell"}, "values": {"mean_charges_e": {"La": 1.13, "Fe": -0.8, "Al": -0.67}, "mean_basin_volumes_Å3": {"La": 24.1, "Fe": 19.9, "Al": 27.5}}, "ground_state": {"method": "r²SCAN", "program": "our DFT code", "energy_above_hull_meV_per_atom": 232, "magnetic_order": "antiferromagnetic", "kind_of_order_is_decided_in_this_method": false}, "notes_on_the_results": {"notes": ["The remaining notes are on the crystal's structure and ground state.", "The magnetic order is undecided, since the lowest states are too close to rank with confidence."]}, "run_times": {"this_property": ["Our DFT code, r²SCAN single point with Bader charges (20 atoms, 216 k-points, spin-polarised): 91 s on 16 vCPUs (AMD EPYC)."]}}